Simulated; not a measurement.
{"formula": "Be2GeSiAs4", "space_group": "I-4", "property": "surface energy and band edges", "of": {"face": "(0 0 1)", "terminations": ["BeGe, with 2 As at 1.37 Å beneath it as cut", "2 As, with BeSi at 1.32 Å beneath it as cut"]}, "method": {"name": "r²SCAN on a slab", "program": "dft"}, "notes": ["The cut breaks 6.9 Be–As (2.25 Å) and 6.9 Ge–As (2.43 Å) bonds per nm², for the two new faces together.", "The slab's two sides differ, so its energy and stress are their means, and any pair of numbers is in the order of the terminations.", "The slab is bare and stoichiometric. A learned potential (PET-OMat) chose its cut."], "caution": "Some of these results are doubtful; see the notes after them.", "structure": {"cell": {"a": 5.367, "c": 10.745}, "sites": [["Be", "2a", 0, 0, 0], ["Be", "2c", 0, 0.5, 0.25], ["Ge", "2b", 0, 0, 0.5], ["Si", "2d", 0, 0.5, 0.75], ["As", "8g", 0.2274, 0.2441, 0.1273]], "relaxed_in": "r²SCAN", "starting_structure": "a calculated one from the Open Quantum Materials Database", "slab": {"atoms": 64, "thickness_A": 21.5, "surface_cell": {"a": 7.59, "b": 7.59, "gamma": 90.0}}}, "values": {"mean_surface_energy_J_per_m2": null, "ionisation_energy_eV": null, "electron_affinity_eV": null}, "ground_state": {"method": "r²SCAN", "program": "dft", "energy_above_hull_meV_per_atom": 0, "magnetic_order": "none"}, "notes_on_the_results": {"notes": ["As cut, the slab has an electric field inside, from a polar cut or from charge that passes between its sides, and it wasn't relaxed. Another termination of this face needn't have one. Such a field tilts a slab's levels, and makes its energy depend on its thickness. So its figures are unreliable, and none is given as a value.", "The remaining notes are on the crystal's structure and ground state.", "At its size, the gap in r²SCAN is typically 20 to 40% too narrow, by our tests, and can be under half the real one."], "on_the_method": {"known_error": "None applies, since it gives no value."}}, "run_times": {"this_property": ["The learned potential PET-OMat, first guess at the structure, which DFT may not use (8 atoms): 8 s on 4 vCPUs (AMD EPYC).", "The learned potential PET-OMat, screening and relaxations of candidate slabs, 4 runs (at most 128 atoms): from 43 s (1 face) to 5.0 min (14 faces) on 16 vCPUs, summing to 8.1 min.", "r²SCAN single point, 23 runs: from 17 s (16 atoms, 126 k-points) to 6.2 min (80 atoms, 54 k-points, cell with vacuum) on 16 vCPUs (AMD EPYC), summing to 30 min.", "r²SCAN single point, 5 runs: from 19 s (8 atoms, 225 k-points) to 48 s (16 atoms, 112 k-points) on 4 vCPUs (AMD EPYC), summing to 2.5 min.", "r²SCAN relaxation in a fixed cell, 4 runs (cell with vacuum): from 30 s (24 atoms, 16 k-points, 6 steps) to 2.0 min (64 atoms, 15 k-points, 5 steps) on 16 vCPUs (AMD EPYC), summing to 4.6 min.", "r²SCAN single point with band energies, 2 runs (cell with vacuum): 60 s (40 atoms, 25 k-points, bands at 20 k-points) and 2.9 min (64 atoms, 18 k-points, bands at 22 k-points) on 16 vCPUs (AMD EPYC).", "r²SCAN single point with band energies, 2 runs (8 atoms, bands at 1 k-point): 9 s (5×5×5 k-mesh) and 10 s (128 k-points) on 4 vCPUs (AMD EPYC).", "HSE06 single point with band energies (8 atoms, 5×5×5 k-mesh, bands at 2 k-points): 33 s on 16 vCPUs (AMD EPYC).", "HSE06 single point, 2 runs (cell with vacuum): 6.6 min (24 atoms, 9 k-points) and 21 min (48 atoms, 6 k-points) on 16 vCPUs (AMD EPYC).", "Together these used 20 vCPU-hours.", "These runs were for 6 cuts of its faces together."]}}